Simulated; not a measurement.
{"property": "binding energies and charge levels of a defect pair", "host": "bulk 2H-MoS₂", "formula": "MoS2", "space_group": "P6_3/mmc", "defect": "O on a site of S next to Ti on a site of Mo", "symbol": "O_S–Ti_Mo", "method": "The defects' values and the gaps are calculated by DFT, and not measured. The main ones are the hybrid HSE06's, with r²SCAN's beside them where those were obtained. The program is the DFT code (and for some runs version 0.2.0), a plane-wave PAW code, at 420 eV, with one mean-value k-point in each supercell. In every functional the cell is held at the measured lattice, and the host's sites and the distances between them are r²SCAN's. At each charge r²SCAN relaxed many starts in the small cell (sites, bonds made or broken, spins and random moves), and the best of those in the main cell. HSE06 then relaxed the best few at the charges that might be stable, with further starts where a carrier might settle on one atom. Charged cells have Kumagai and Oba's correction (Phys. Rev. B 89, 195205), by our own code, with the static permittivity. Band edges are the perfect crystal's in the same functional, a hybrid's from a coarse mesh plus r²SCAN's change to a fine one, and they aren't shifted to the measured gap. As a check of the size, r²SCAN's lowest structures were relaxed again in the large cell. There is no spin–orbit coupling, dispersion term or vibrational energy. Each run's spin is collinear and fixed. Open shells with no net spin were tried only on dangling bonds in a covalent crystal, or where some moments had turned over by themselves. Holes on separate anions were mostly tried only with parallel spins, so their net spin is undecided.", "known_error": "Against 60 measured levels of pairs, most of them in Si and none a deep one in an oxide, this method's HSE06 missed by 0.09 eV on average and by at most 0.42, so close levels or spins may be in the wrong order, and 14 of the 60 came out metastable or at or beyond a band's edge. Against 18 measured binding energies HSE06 missed by 0.21 eV on average and by at most 0.74, nearly always binding too strongly. Other functionals' values weren't checked against measurements. Levels in wide-gap oxides and nitrides are probably less sure, since they move with the share of exact exchange. The large cell moved about 95% of r²SCAN's levels and bindings by 0.09 eV or less, though it tends to move a layered host's further. Searching 61 defects again, with three times the random moves, found a lower state in HSE06 for 5 of them, by 0.2 to 0.5 eV, and at 7 of 183 stable charges.", "definitions": "The two parts are nearest neighbours of their kinds of site, and an interstitial lies beside its partner or on an atom beside it. A binding energy is the separate parts' energy less the pair's, so it's positive where they attract. At a fixed charge the parts share it in the cheapest way that their counted states allow, which may leave a hole (h⁺) or an electron (e⁻) to the crystal. At a given Fermi level each has its own stable charge, and electrons come and go at that level. A neutral defect is the lowest of its neutral state and its charged ones with their carriers given to the crystal, at the band's edge or self-trapped. Each charge has the lowest sites, shape and spin that were found for it, so a level may join states on unlike sites. Levels are thermodynamic. Stable charges, structures and unlabelled values are HSE06's. A level at or just beyond an edge is of a localised state, and may lie inside the real gap, above all where HSE06's is too narrow. Another functional's values are for the same charges, from its own valence band, and may lie outside its own gap. They're left out where no such state was obtained in it, or its lowest isn't counted. A state isn't counted if a carrier has over 30% of its weight spread on the far half of the atoms, so shallow, hydrogen-like levels are missing, and such a donor or acceptor shows as charged across the gap. Nor is one in which the host breaks down at an extreme charge, by joining its anions with more holes than the parts bring or by further atoms leaving their sites, though most that have a milder charge's shape do count, as do most pairs with v_O at +2. Such states weren't searched in full. A state's energy is its cell's less the perfect cell's, with its electrons exchanged at the valence band's top and no reservoir for its atoms. Its nearest atoms are in Å from its middle. An atom's moment is the spin in its share of the cell, which can be a neighbour's dangling bond's. A small v is a vacancy.", "notes_with_values_in_HSE06_unless_they_name_another_method": [], "band_gap_eV": {"HSE06": 1.44, "r2SCAN": 1.0}, "binding_energies": {"at_fixed_charge": [{"reaction": "O_S(0) + Ti_Mo(0) → O_S–Ti_Mo(0)", "binding_eV": {"HSE06": 0.43, "r2SCAN": 0.38, "r2SCAN_in_the_large_cell": 0.34}}, {"reaction": "O_S(0) + Ti_Mo(-1) → O_S–Ti_Mo(-1)", "binding_eV": {"HSE06": 0.38, "r2SCAN": 0.34, "r2SCAN_in_the_large_cell": 0.32}}, {"reaction": "O_S(0) + Ti_Mo(-2) → O_S–Ti_Mo(-2)", "binding_eV": {"HSE06": 0.3, "r2SCAN": 0.27, "r2SCAN_in_the_large_cell": 0.27}}], "by_fermi_level_in_HSE06": [{"fermi_level": "the valence band's top", "reaction": "O_S(0) + Ti_Mo(0) → O_S–Ti_Mo(0)", "binding_eV": {"HSE06": 0.43}}, {"fermi_level": "mid-gap", "reaction": "O_S(0) + Ti_Mo(-2) → O_S–Ti_Mo(-2)", "binding_eV": {"HSE06": 0.3}}, {"fermi_level": "the conduction band's bottom", "reaction": "O_S(0) + Ti_Mo(-2) → O_S–Ti_Mo(-2)", "binding_eV": {"HSE06": 0.3}}], "between_neutral_defects_in_HSE06": {"binding_eV": {"HSE06": 0.43}, "with_their_carriers_in_the_crystal": []}, "further_apart_in_r2SCAN": {"charge": -2, "about": "Some pairings beyond nearest neighbours, on the nearest pair's kinds of site, each relaxed once at its spin, with no search. A negative energy means that it's bound more strongly.", "pairings": [{"sites_apart_Å": 3.98, "energy_above_the_nearest_pair_eV": {"r2SCAN": 0.22}}, {"sites_apart_Å": 4.61, "energy_above_the_nearest_pair_eV": {"r2SCAN": 0.32}}, {"sites_apart_Å": 5.08, "energy_above_the_nearest_pair_eV": {"r2SCAN": 0.23}}, {"sites_apart_Å": 5.08, "energy_above_the_nearest_pair_eV": {"r2SCAN": 0.24}}]}}, "stable_charges_in_HSE06": [0, -1, -2], "charge_transition_levels": [{"transition": "(0/-1)", "above_valence_band_eV": {"HSE06": 0.22, "r2SCAN": 0.13, "r2SCAN_in_the_large_cell": 0.11}, "below_conduction_band_in_HSE06_eV": 1.21}, {"transition": "(-1/-2)", "above_valence_band_eV": {"HSE06": 0.69, "r2SCAN": 0.5, "r2SCAN_in_the_large_cell": 0.44}, "below_conduction_band_in_HSE06_eV": 0.74}], "parts_alone": {"O_S": {"stable_charges_in_HSE06": [0], "charge_transition_levels": []}, "Ti_Mo": {"stable_charges_in_HSE06": [0, -1, -2], "charge_transition_levels": [{"transition": "(0/-1)", "above_valence_band_eV": {"HSE06": 0.17, "r2SCAN": 0.08, "r2SCAN_in_the_large_cell": 0.09}, "below_conduction_band_in_HSE06_eV": 1.26}, {"transition": "(-1/-2)", "above_valence_band_eV": {"HSE06": 0.61, "r2SCAN": 0.44, "r2SCAN_in_the_large_cell": 0.39}, "below_conduction_band_in_HSE06_eV": 0.82}]}}, "states": [{"method": "HSE06", "charge": 0, "stable_for_fermi_levels_eV": [0.0, 0.22], "net_spin_μB": 0, "structure": "One O lies 0.58 Å from a 3-fold site of S, with 1 Ti at 1.97 Å and 2 Mo at 2.04 Å. One Ti lies on a 6-fold site of Mo, with 1 O at 1.97 Å, 5 S at 2.41 to 2.43 Å and 2 Mo at 3.02 Å. Those two atoms are 1.97 Å apart.", "energy_eV": {"HSE06": 2794.981}, "of_which_Kumagai_Oba_correction_eV": 0, "nearest_atoms": ["O 0.74 -0.43 -0.48", "Ti -0.74 0.43 0.48", "Mo 2.28 0.43 0.54", "Mo 0.76 -2.19 0.54", "S -2.41 -0.44 -1.03", "S -0.82 2.31 -1.03", "S -0.84 2.33 1.99", "S -2.44 -0.43 1.99", "S 0.76 -0.44 2.17", "S -0.81 -3.11 -1.03", "S 2.29 2.25 -1.03", "S 3.85 -0.44 -1.03", "S 2.30 -3.13 -1.03", "Mo -2.44 -2.27 0.48", "Mo 0.75 3.26 0.48", "Mo -2.42 3.26 0.47", "Mo -4.03 0.46 0.47"]}, {"method": "HSE06", "charge": -1, "stable_for_fermi_levels_eV": [0.22, 0.69], "net_spin_μB": 1, "structure": "One Ti lies on a 6-fold site of Mo, with 1 O at 1.99 Å, 5 S at 2.41 to 2.42 Å and 2 Mo at 3.02 Å. One O lies 0.56 Å from a 3-fold site of S, with 1 Ti at 1.99 Å and 2 Mo at 2.04 Å. Those two atoms are 1.99 Å apart. Its largest moments, in μB, are 0.20 on Mo, 0.19 on Mo and 0.10 on Mo.", "energy_eV": {"HSE06": 2795.204}, "of_which_Kumagai_Oba_correction_eV": 0.261, "nearest_atoms": ["Ti 0.00 -0.86 0.50", "O 0.00 0.86 -0.50", "Mo -1.52 1.75 0.54", "Mo 1.52 1.75 0.54", "S 1.58 -1.87 -1.03", "S 0.00 0.88 2.18", "S -1.58 -1.87 -1.03", "S 1.58 -1.90 2.00", "S -1.59 -1.90 2.00", "S 3.10 0.85 -1.03", "S -3.10 0.85 -1.03", "S -1.56 3.55 -1.03", "S 1.56 3.56 -1.03", "Mo 3.18 -0.98 0.49", "Mo -3.18 -0.98 0.49", "Mo 1.60 -3.73 0.47", "Mo -1.61 -3.73 0.48"]}, {"method": "HSE06", "charge": -2, "stable_for_fermi_levels_eV": [0.69, 1.44], "net_spin_μB": 0, "structure": "One Ti lies on a 6-fold site of Mo, with 1 O at 2.01 Å, 5 S at 2.40 to 2.41 Å and 2 Mo at 3.03 Å. One O lies 0.55 Å from a 3-fold site of S, with 1 Ti at 2.01 Å and 2 Mo at 2.05 Å. Those two atoms are 2.01 Å apart.", "energy_eV": {"HSE06": 2795.896}, "of_which_Kumagai_Oba_correction_eV": 0.784, "nearest_atoms": ["Ti 0.00 -0.86 0.51", "O 0.00 0.86 -0.51", "Mo 1.52 1.75 0.54", "Mo -1.52 1.75 0.54", "S 1.57 -1.88 2.02", "S -1.57 -1.88 2.02", "S 0.00 0.87 2.17", "S 1.56 -1.85 -1.04", "S -1.56 -1.85 -1.04", "S 3.11 0.86 -1.03", "S -3.11 0.86 -1.03", "S -1.56 3.56 -1.04", "S 1.56 3.56 -1.04", "Mo 3.18 -0.96 0.50", "Mo -3.18 -0.96 0.50", "Mo 1.58 -3.73 0.48", "Mo -1.59 -3.73 0.48"]}], "search": {"charges_tried": [-4, -3, -2, -1, 0, 1, 2], "r2SCAN_relaxations_in_the_small_cell": 291, "r2SCAN_relaxations_in_the_main_cell": 13, "HSE06_relaxations": 3}, "host_crystal": {"lattice": "measured (Physical Review B 65, 0921051, 2002), with the atoms relaxed in r²SCAN", "primitive_cell_Å": ["3.1690 0.0000 0.0000", "-1.5845 2.7444 0.0000", "0.0000 0.0000 12.3240"], "atoms_Å": ["Mo 0.0000 1.8296 3.0810", "Mo 1.5845 0.9148 9.2430", "S 0.0000 1.8296 7.6898", "S 1.5845 0.9148 4.6342", "S 1.5845 0.9148 1.5278", "S 0.0000 1.8296 10.7962"], "static_permittivity_in_r2SCAN_xx_yy_zz": [14.9, 14.9, 6.0], "supercells": {"small": {"atoms": 72, "nearest_image_Å": 11}, "main": {"atoms": 120, "nearest_image_Å": 12.7, "matrix": [[4, 0, 0], [0, -1, -1], [3, 5, 0]], "k_point": [0.23, 0.27, 0.25]}, "large": {"atoms": 240, "nearest_image_Å": 17.6}}}, "run_times": ["search of many r²SCAN relaxations, four at a time, in the small cell, 10 runs (72 atoms): 534 to 2,106 s each on 16 vCPUs (AMD EPYC).", "r²SCAN relaxation, in the main cell, 20 runs: 61 to 184 s each on 8 vCPUs (AMD EPYC).", "HSE06 band edges, in the primitive cell (6 atoms): 14 s on 32 vCPUs (AMD EPYC).", "r²SCAN band edges, in the primitive cell, 2 runs (6 atoms): 10 s each on 32 vCPUs (AMD EPYC).", "HSE06 relaxation, in the main cell, 4 runs: 6 to 11 s each on one H100.", "r²SCAN relaxation, in the large cell: 50 s on 32 vCPUs (AMD EPYC).", "r²SCAN relaxation, in the large cell, 3 runs: 5 to 8 s each on one H100."]}